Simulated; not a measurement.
{"property": "core-level binding energies and their shifts (XPS)", "surface": "Si(100)-(2×1), with one H on each dimer atom", "species": "What this step leaves on the surface.", "step": "Ligand exchange on a hydrogen-ended face, on Si(100)-(2×1), with one H on each dimer atom: AlMe₃ monomer binds at Si–H and loses Me as CH₄", "equation": "Si–H* + AlMe₃ → Si–AlMe₂* + CH₄", "notation": "A star marks what is bound to the surface. Me is methyl. AlMe₃ arrives as a monomer. Such compounds can form dimers or chains, and the energies leave out what it takes to part those.", "molecules": ["AlMe₃, trimethylaluminium (TMA)", "CH₄, methane"], "structure_from": "r²SCAN+rVV10 in our DFT code relaxed it, after a search with a learned potential. In that functional the step's energy is -0.70 eV, where a negative one is downhill. That doesn't show that the step occurs, and the product may have lower forms.", "series": ["Core levels after a step on several surfaces: AlMe₃ monomer binds at X–H and loses Me as CH₄, changing the surface", "Core levels after a step on Si(100)-(2×1), with one H on each dimer atom: MMe₃ binds at Si–H and loses Me as CH₄, changing the central atom M", "Core levels after a step on Si(100)-(2×1), with one H on each dimer atom: AlL₃ binds at Si–H and loses L as HL, changing the ligand L", "Core levels after a step on Si(100)-(2×1), with one H on each dimer atom: a precursor of Al binds at Si–H and loses Me as CH₄, changing the rest of the precursor"], "slab": "The slab was cut from the bulk crystal, with 7 atomic layers and an H-capped back. The lowest 2 layers and their H are held. Here its cell has 56 Si, 29 H, Al and 2 C in all, on 1.18 nm², which makes 0.85 of the added species per nm². This is the flat monohydride, whereas a wafer that was last cleaned in HF is rougher and richer in H.", "definition": "A binding energy is the energy that takes one electron out of that atom's core shell, with the other electrons relaxed and the nuclei held, as in the main line of an X-ray photoelectron spectrum (XPS). It counts from the clean face's vacuum level, with the substrate's own lines held where they are on the clean face, as spectra are aligned in practice. A measured spectrum counts from the sample's Fermi level, and so lies several eV lower, so it's the distances between the lines here, the substrate's included, that compare with one. A shift is this line less the other, so that a positive one is a higher binding energy. Its initial-state part is the change in the depth of the shell's Kohn–Sham level without a hole, and its final-state part is the rest, which is negative where the hole is better screened. Satellites, multiplets and vibrations are left out.", "method": "Plane-wave PAW DFT in VASP 6.6.1, in r²SCAN, HSE06 and PBEsol, all on that one structure, with a cutoff of 450 eV, real-space projectors, Gaussian smearing of 0.05 eV, a shifted 2×2 mesh, and the Coulomb kernel cut off across the vacuum. The PAW files are Si_GW, H, Al_GW and C. Each energy is the difference of two self-consistent total energies, with and without the hole (ΔSCF). The hole is spherical and has no spin, and the rest of the core is frozen. The runs have no spin. The electron leaves the slab. Our own classical correction turns the thin slab, with a hole in every cell, into a thick solid with one hole. It treats the hole as a charge in a layered dielectric (after Komsa and Pasquarello, Phys. Rev. Lett. 110, 095505, 2013), whose permittivity is the slab's own answer to a field in r²SCAN. With a hole the bands' fillings are held, with few or no empty bands, so VASP's warnings of too few bands and of their order are expected. The energy is minimised until a step gains under 3 meV, or for at most 16 steps (twice, if those still gain over 30), in PBEsol from the ground state's orbitals, and then in each other functional from the last one's. That aims at the state which grows out of the ground state, though where the hole pulls an empty level down, electrons can drift into it. HSE06 took one point of that mesh, plus r²SCAN's change from there to the whole mesh. Charges are Bader's, from critic2, and count the hole's own. They're only a rough guide to a shift, since a hole makes its atom's basin swell, and the border between two atoms of one element moves easily. So a species' gain of Bader electrons overstates what the hole draws from the slab, most of all where its atom is bonded to the surface. A bond here is a distance within about 0.4 Å of the sum of two covalent radii. For H that is 0.3 Å, so a line's fragment may be named without an H that bridges to the surface.", "scale": "The calculation gives only differences, so each functional is made to match one measured line of each element, which no shift depends on: Al 2p3/2 at 72.7 eV from the Fermi level in aluminium (as given by Preobrajenski et al., 2021), with HSE06 made to match r²SCAN on AlCl3 gas instead; C 1s at 290.84 eV in CH4 gas (as given by Wang and Chong, 2025); Si 2p3/2 at 107.1 eV in SiH4 gas (our estimate from the 107.3 eV that Ozaki et al., 2016 give for Si 2p, which we take for the doublet's centre). ", "known_errors": "Our lab check was on bare and ended faces of Si, Ge, diamond and SiC, small organic molecules on Si and Ge, and bare III–V faces. r²SCAN missed 31 measured shifts between two lines of one element in one sample by 0.12 eV on average, or 25% of their mean size (HSE06 by 0.12 eV and PBEsol by 0.14 eV), and by 0.6 at most, and had the right sign in 24 of the 25 of 0.2 eV or more. It missed 6 distances between lines of unlike elements by 0.17 eV on average, or 0.06% (HSE06 by 0.16 eV and PBEsol by 0.24 eV), and by 0.3 at most. In a change of those from one species or surface to another it missed by 0.23 eV, or 25% of the changes' mean size. That met our own marks. It had no case like this one, with such a species on this sort of substrate, so these values' errors may be larger. The scale of Al is set in a metallic crystal, and carries over to other materials less well. On such scales r²SCAN's binding energies of gases were off from measurements by -0.1 to +0.1 eV for Sn, -1.2 to -0.3 eV for Ti, -1.1 to -0.3 eV for Cr, +0.3 to +0.4 eV for Fe and +0.2 to +0.9 eV for Co (at most 0.3%), and no other element was tested. A distance between such a line and another element's has that error too, and shifts between like compounds should be surer. On the molecules by which we chose the PAW files, r²SCAN's shifts differed on average from those of all-electron PySCF, whose whole core relaxes, by 0.15 eV for Al (6%; 6 molecules; 0.09 eV in the final-state part alone), 0.05 eV for C (1%; 10 molecules; 0.03 eV in the final-state part alone) and 0.18 eV for Si (7%; 6 molecules; 0.11 eV in the final-state part alone). In tests on a few insulators and semiconductors, a line moved by 0.03 eV on average and 0.16 at most with the holes twice as far apart, at the same coverage (21 holes, in PBEsol); by 0.03 eV on average and 0.10 at most with a thicker slab (9 holes, in PBEsol); by 0.01 eV on average and 0.08 at most with a finer k-mesh (15 holes, in PBEsol); by 0.03 eV on average and 0.13 at most with a cutoff of 600 eV and exact projectors (9 holes, in r²SCAN). No shift of a surface species from a free molecule was checked against measurements, and such a one also has the error of the face's vacuum level. The lines are for this coverage, and include the field of the species in the other cells. In three PBEsol tests outside metals, a quarter of the coverage moved a line by 0.14 to 0.37 eV, or 14 to 27% of the species' change to the vacuum level. A line also depends on its structure: bonds 0.02 Å shorter moved one molecule's Hf 4f by 0.22 eV.", "substrate": {"about": "Its own lines are of a hole on one atom near the clean slab's middle, which is only 4 Å under its outermost atoms, moved by their initial-state shifts to the mean of that element's atoms there.", "binding_energy_eV": {"Si 2p3/2": {"r²SCAN": 103.85, "HSE06": 103.91, "PBEsol": 103.99}}, "standard_deviation_of_those_atoms'_levels_in_r²SCAN_eV": {"Si": 0.17}, "electronic_permittivity_in_the_slab's_middle_in_r²SCAN": 11.3, "change_of_the_vacuum_level_from_the_clean_face's_in_r²SCAN_eV": -0.25}, "lines": [{"line": "Al 2p3/2", "atom": "Al1", "which_is": "Al in C2H6Al, bonded to 2 C, and to Si of the surface", "atoms_like_it_with_itself": 1, "bond_lengths_ang": {"C": [1.95, 1.95], "surface Si": [2.45]}, "height_over_the_clean_face's_outermost_heavy_atom_ang": 2.3, "binding_energy_eV": {"r²SCAN": 78.05, "HSE06": 78.06, "PBEsol": 78.0}, "shifts": [{"from": "free AlMe3's Al bonded to 3 C", "eV": {"r²SCAN": -1.29, "HSE06": -1.24, "PBEsol": -1.32}, "initial-state_part_in_r²SCAN_eV": 0.94, "final-state_part_in_r²SCAN_eV": -2.23}], "in_r²SCAN": {"bader_charge_without_and_with_the_hole_e": [2.12, 1.39], "species'_gain_of_bader_electrons_with_the_hole": 1.19, "correction_for_the_hole's_images_already_included_eV": 2.8}}, {"line": "C 1s", "atom": "C2", "which_is": "C in C2H6Al, bonded to 3 H and Al", "atoms_like_it_with_itself": 2, "bond_lengths_ang": {"H": [1.09, 1.09, 1.1], "Al": [1.95]}, "height_over_the_clean_face's_outermost_heavy_atom_ang": 3.6, "binding_energy_eV": {"r²SCAN": 288.52, "HSE06": 288.55, "PBEsol": 288.58}, "shifts": [{"from": "free AlMe3's C bonded to 3 H and Al", "eV": {"r²SCAN": -0.93, "HSE06": -0.93, "PBEsol": -0.97}, "initial-state_part_in_r²SCAN_eV": 0.52, "final-state_part_in_r²SCAN_eV": -1.45}], "in_r²SCAN": {"bader_charge_without_and_with_the_hole_e": [-0.68, -1.37], "species'_gain_of_bader_electrons_with_the_hole": 0.23, "correction_for_the_hole's_images_already_included_eV": 3.18}}, {"line": "Si 2p3/2", "atom": "Si3", "which_is": "surface Si bonded to 3 Si, and to Al of the species", "atoms_like_it_with_itself": 1, "bond_lengths_ang": {"Si": [2.36, 2.37, 2.42], "species Al": [2.45]}, "height_over_the_clean_face's_outermost_heavy_atom_ang": 0.0, "binding_energy_eV": {"r²SCAN": 103.64, "HSE06": 103.72, "PBEsol": 103.81}, "shifts": [{"from": "the substrate's own line", "eV": {"r²SCAN": -0.21, "HSE06": -0.19, "PBEsol": -0.18}, "initial-state_part_in_r²SCAN_eV": -0.31, "final-state_part_in_r²SCAN_eV": 0.1}], "in_r²SCAN": {"bader_charge_without_and_with_the_hole_e": [-0.44, -1.57], "correction_for_the_hole's_images_already_included_eV": 2.48}}], "agreement_of_the_functionals": {"shifts_whose_sign_they_agree_on": 3, "shifts_whose_sign_they_disagree_on": 0, "their_mean_span": "0.05 eV, or 6% of the shifts' mean size"}, "clean_face's_top_atoms'_binding_energies_in_r²SCAN_eV": ["Si bonded to H and 3 Si, 0.0 Å deep: 104.12", "Si bonded to 4 Si, 1.2 Å deep: 103.87"], "structure": {"about": "In Å, with z along the outward normal. The atoms with lines are numbered, and the rest of the species and the slab's nearest atoms follow.", "cell_ang": [[10.872, 0.0, 0.0], [0.0, 10.872, 0.0], [0.0, 0.0, 24.0]], "atoms": ["Al1 0.00 0.00 0.00", "C2 1.39 0.33 1.32", "Si3 0.68 -0.60 -2.28", "C -1.90 0.01 0.44", "H -2.55 -0.03 -0.43", "H -2.18 0.89 1.04", "H -2.13 -0.87 1.06", "H 1.03 0.87 2.20", "H 1.80 -0.62 1.67", "H 2.23 0.89 0.90", "Si -1.06 -1.54 -3.56", "Si 1.63 1.16 -3.55", "Si 2.40 -2.30 -2.33", "H 3.05 2.49 -0.94", "H -2.64 2.76 -0.94", "H -5.37 0.03 -0.93", "H -2.38 -2.95 -0.94", "H 2.80 -2.70 -0.95", "Si 2.92 -0.11 -5.04", "Si 0.20 -2.83 -5.05"]}, "run_times": ["the ground state of a slab in VASP, in PBEsol and then r²SCAN, with its answer to a field (88 atoms): 379 s on 16 vCPUs (AMD EPYC).", "the ground state of a slab in VASP, in PBEsol and then r²SCAN and then HSE06 (88 atoms): 717 s on 16 vCPUs (AMD EPYC).", "a core hole of a slab in VASP, in PBEsol and then r²SCAN, 3 runs (88 atoms): 203 to 363 s each on 16 vCPUs (AMD EPYC, Intel Xeon).", "a core hole of a slab in VASP, in PBEsol and then r²SCAN and then HSE06, 3 runs (88 atoms): 321 to 578 s each on 16 vCPUs (AMD EPYC)."]}